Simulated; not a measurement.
{"formula": "KIO4", "space_group": "I4_1/a", "property": "relaxed structure and ground state", "method": {"name": "r²SCANh", "program": "dft", "in_general": "The crystal is relaxed with density functional theory in a plane-wave PAW code, using r²SCANh, a hybrid of r²SCAN with a tenth of exact exchange, with spin. DFT starts from a learned potential's guess (PET-MAD or PET-OMat) where that lies near the starting structure, and from the starting structure too where the guess goes far. A few collinear magnetic orders are tried wherever a moment survives, and the relaxation keeps the starting symmetry unless such an order lowers it. All this is at 0 K, for perfectly ordered crystals, without zero-point energy, spin–orbit coupling, a Hubbard U or long-range dispersion forces. Here r²SCAN relaxes each crystal first and searches its magnetic orders. r²SCANh then relaxes it again on a coarser k-mesh, and its energy is corrected to the usual mesh by the change that r²SCAN shows between the two. That leaves an error of about 2 meV per atom in an insulator, and up to 20 in a metal. Where both functionals give a crystal no moments and a gap of over 0.15 eV, and r²SCAN shows that the coarser mesh displaces its structure, that is corrected in the same way."}, "structure": {"origin_choice": 2, "cell": {"a": 5.737, "c": 12.427}, "sites": [["K", "4a", 0, 0.25, 0.125], ["I", "4b", 0, 0.25, 0.625], ["O", "16f", 0.1334, 0.0325, 0.7045]], "relaxed_in": "r²SCANh", "starting_structure": "a calculated one from the Materials Project", "before_relaxation": {"space_group": "I4_1/a", "origin_choice": 2, "cell": {"a": 5.732, "c": 12.448}, "sites": [["K", "4a", 0, 0.25, 0.125], ["I", "4b", 0, 0.25, 0.625], ["O", "16f", 0.1337, 0.0309, 0.7048]]}}, "values": {"volume_Å3_per_atom": 17.04, "density_g_per_cm3": 3.73, "formation_energy_eV_per_atom": -0.721, "band_gap_eV": 4.21, "least_direct_gap_eV": 4.22, "magnetic_order": "none"}, "notes_on_the_results": {"notes": ["Relaxed KIO₄: space group I4_1/a, 12 atoms in the primitive cell, 17.04 Å³ per atom, 3.73 g/cm³", "Neighbours: K has 8 O (4 at 2.77 and 4 at 2.83 Å) [KO₈ triangular dodecahedron]. I has 4 O at 1.77 Å [IO₄ tetrahedron]. O has 1 I at 1.77 Å and 2 K at 2.77 and 2.83 Å.", "Formation energy: −0.721 eV per atom, from bcc K (space group Im-3m), solid I₂ (space group Cmce) and O₂ molecules.", "Magnetism: no moments.", "r²SCAN had relaxed the crystal to 17.16 Å³ per atom.", "Band gap (r²SCANh): 4.21 eV, indirect, from a point near k = (0.14, 0.19, 0.07) to Γ. At their nearest, the two edges' k-points lie 0.26 Å⁻¹ apart. The least direct gap is 4.22 eV, at Γ. On this structure r²SCAN's gap is 3.24 eV, and its least direct gap is 3.26 eV. Here k is in the reciprocal axes of the conventional cell."]}, "run_times": {"this_calculation": ["r²SCAN single point, 4 runs (12 atoms): from 3 s (16 k-points) to 28 s (4×4×4 k-mesh, spin-polarised) on 4 vCPUs (Intel Xeon), summing to 50 s.", "r²SCAN relaxation (12 atoms, 4×4×4 k-mesh, 6 steps): 40 s on 4 vCPUs (Intel Xeon).", "r²SCANh relaxation (12 atoms, 16 k-points, 5 steps): 41 s on 16 vCPUs (AMD EPYC).", "r²SCAN single point with band energies, 2 runs (12 atoms, 4×4×4 k-mesh): 7 s (bands at 13 k-points) and 17 s (bands at 63 k-points) on 4 vCPUs (Intel Xeon).", "r²SCANh single point with band energies (12 atoms, 32 k-points, bands at 1 k-point): 13 s on 16 vCPUs (AMD EPYC).", "Together these used 22 vCPU-minutes."]}}